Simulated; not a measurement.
{"formula": "GaAlAs2", "space_group": "P-4m2", "property": "a dopant's or impurity's charge states, levels and formation energy", "of": {"defect": "Mg on Ga's site"}, "series": ["Guests on Ga's site in GaAlAs2 (P-4m2)", "Mg on Ga's site in different crystals"], "results": {"r²SCAN": {"method": {"name": "r²SCAN supercell at one k-point, searched from several starting structures in PBEsol, corrected for its size, and set against HSE06's band edges, with the energies of the states that are stable or nearly so from a larger supercell of 96 atoms at four k-points", "program": "VASP 6.6.1 for the supercells and the alignment of the band edges, and our DFT code for the host's permittivities, gap in HSE06 and competing phases, with our own scripts for the search, the relaxations and the size correction", "known_error": "As it's run here, 23 levels of single acceptors were 0.20 eV from measured ones on average, or 48% of their mean depth, and mostly too deep. It gave no value for 1 more, which may be the harder ones. The tests of the method as it's run here weren't blind: the calculation, and our rules for which values count, were refined after results on those cases had been seen, though nothing was fitted to them. With earlier builds and no larger supercell, a blind test missed our pass mark on 15 acceptors, whose depths were 0.20 eV from measured ones on average (75% of the mean depth), and mostly too large. Formation energies were checked only for 8 interstitial 3d metals in Si, and were 0.43 eV (16%) from measured ones on average, and mostly too low.", "formation_energies": "They are VASP's, all raised by 0.02 eV, which is our DFT code's difference from it on single points at a charge of −1, each with its own elements. That is because VASP's PAW files here are lighter."}, "values": {"host_band_gap_in_HSE06_eV": 1.85, "stable_charges": [0, -1], "transition_levels": [{"charges": "0/-1", "rests_on": "a hydrogen-like model with r²SCAN's band mass", "above_valence_band_eV": 0.04, "below_conduction_band_eV": 1.81, "kind": "shallow acceptor"}], "formation_energy_with_fermi_level_at_valence_band_top_eV": {"0": 1.19, "-1": 1.23}, "formation_energy_with_fermi_level_in_mid_gap_eV": 0.31, "growth_for_these_energies": {"favours_the_defect": "most", "chemical_potentials_from_elements_at_0_K_eV": {"Mg": -1.28, "Ga": -0.85}, "in_equilibrium_with": ["solid MgAs₄ from the Materials Project", "solid GaAs from the Materials Project", "solid Mg₃As₂ from the Materials Project"]}}, "bader_charges": {"method": "Bader's partition of r²SCAN's density in our DFT code, on VASP's structures and spins, in units of e. They are usually much smaller than formal charges.", "by_the_cell's_charge": {"−1": {"guest": 1.6, "atom_that_it_replaces": 0.79, "nearest_neighbours": [{"element": "As", "count": 4, "mean_charge": -1.78, "in_the_perfect_crystal": -1.45}]}}}, "second_code": {"method": "Our DFT code repeated the stable states in r²SCAN as single points on VASP's structures and spins, with its own PAW files and its own energies of the elements. It then searched each for a lower electronic state, with the spin free and the atoms held. The structures, the band edges, any change in a larger supercell and any hydrogen-like estimate are taken from the first calculation, so those aren't checked.", "formation_energy_from_the_elements_in_mid_gap": {"VASP_eV": -0.15, "dft_eV": -0.13, "difference_as_percent": 11.6}, "search_by_charge": {"−1": "It found no state more than 0.05 eV lower."}}}, "HSE06": {"method": {"name": "HSE06 supercell at one k-point, with the atoms relaxed from where r²SCAN left them after a search in PBEsol, and corrected for its size, with r²SCAN's changes of energy in a larger supercell of 96 atoms at four k-points", "program": "Our DFT code, after the semilocal runs in VASP 6.6.1, with our own scripts for the search, the relaxations and the size correction", "known_error": "As it's run here, 22 levels of single acceptors were 0.12 eV from measured ones on average, or 29% of their mean depth. It gave no value for 2 more, which may be the harder ones. The tests of the method as it's run here weren't blind: the calculation, and our rules for which values count, were refined after results on those cases had been seen, though nothing was fitted to them."}, "values": {"host_band_gap_eV": 1.85, "stable_charges": [0, -1], "transition_levels": [{"charges": "0/-1", "rests_on": "a hydrogen-like model with r²SCAN's band mass", "above_valence_band_eV": 0.04, "below_conduction_band_eV": 1.81, "kind": "shallow acceptor"}]}, "second_code": {"method": "For a random sample, VASP repeated this study in HSE06 with its own PAW files, from the same structures of r²SCAN's, which it relaxed. It shares the host's gap, the step from the supercell's k-point to the valence-band top, the permittivity and r²SCAN's changes in a larger supercell. It tried only the spins that r²SCAN had, and made no search for a lower state.", "formation_energy_from_the_elements_in_mid_gap": {"dft_eV": 0.04, "VASP_eV": 0.03}, "result": "Neither code has a settled deep level."}}, "DD-RSH-CAM": {"method": {"name": "DD-RSH-CAM supercell at one k-point, with the atoms relaxed from where r²SCAN left them after a search in PBEsol, and corrected for its size, with r²SCAN's changes of energy in a larger supercell of 96 atoms at four k-points", "program": "Our DFT code, after the semilocal runs in VASP 6.6.1, with our own scripts for the search, the relaxations and the size correction", "known_error": "As it's run here, 20 levels of single acceptors were 0.53 eV from measured ones on average, or 122% of their mean depth, and mostly too deep. We count that as a miss. It gave no value for 4 more, which may be the harder ones. The tests of the method as it's run here weren't blind: the calculation, and our rules for which values count, were refined after results on those cases had been seen, though nothing was fitted to them."}, "values": {"host_band_gap_eV": 2.01, "stable_charges": [0, -1], "transition_levels": [{"charges": "0/-1", "rests_on": "a hydrogen-like model with r²SCAN's band mass", "above_valence_band_eV": 0.04, "below_conduction_band_eV": 1.98, "kind": "shallow acceptor"}]}, "second_code": {"method": "For a random sample, VASP repeated this study in DD-RSH-CAM with its own PAW files, from the same structures of r²SCAN's, which it relaxed. It shares the host's gap, the step from the supercell's k-point to the valence-band top, the permittivity and r²SCAN's changes in a larger supercell. It tried only the spins that r²SCAN had, and made no search for a lower state."}}}, "agreement": "The functionals r²SCAN, HSE06 and DD-RSH-CAM agree that this defect can turn negative (an acceptor level), and that it is stable at a charge of 0 and −1. A level counts here however deep it is, and needn't dope the crystal. The one level that can be compared is (0/−1): r²SCAN, HSE06 and DD-RSH-CAM make it shallow by the same hydrogen-like model, and differ by under 1% of the gap. These results aren't independent: the hybrids start from r²SCAN's structures and spins, or from each other's, and try no other charge, and r²SCAN takes HSE06's band edges.", "formation_energy_from_the_elements_in_mid_gap": {"about": "The guest comes from its element at 0 K, and any atom that it replaces returns to its own, so no compound limits their chemical potentials. The Fermi level is in the middle of HSE06's gap, and each method has its own lowest charge there. The elements have r²SCAN's structures and magnetic orders in each method, but for weak moments and moves worth under 0.05 eV, and any change that r²SCAN found in a larger supercell is added in each. Unless it's noted otherwise, the r²SCAN and rev-vdW-DF2 values are VASP's, shifted by our DFT code's difference from it on single points in r²SCAN. The HSE06 value comes from the same code and supercells as its levels, with no dispersion forces. The rev-vdW-DF2 value comes from single points in VASP on r²SCAN's structures and spins, at each charge within 0.5 eV of the lowest in r²SCAN. HSE06's and rev-vdW-DF2's formation energies haven't been checked against measurements.", "r²SCAN": {"program": "VASP, shifted towards our DFT code", "charge": -1, "energy_eV": -0.13}, "HSE06": {"program": "our DFT code", "charge": -1, "energy_eV": 0.04, "by_charge_with_fermi_level_at_valence_band_top_eV": {"−1": 0.96}}, "rev-vdW-DF2": {"program": "VASP, shifted towards our DFT code", "charge": -1, "energy_eV": -0.08}, "agreement": {"on_the_sign": "too near zero to tell", "spread_eV": 0.17}}, "explaining_quantities": {"about": "These are for the first supercell, and the charges that came out stable, except those whose energy is only an estimate. Each functional relaxes from the last one's structure, and stops once it's predicted to gain under 8 meV more (16 in r²SCAN, after its first step), so distances may be a few hundredths of an Å off its own minimum, or still the last one's. One k-point can split bonds that should be equal, by as much as 6% for a soft centre in a narrow gap, and so a splitting of that size doesn't show a real distortion. A guest's move off its site may be false too. Orbitals are Kohn–Sham ones at the supercell's one k-point, which misses the band edges, and count from that functional's own valence-band top with no correction for the cell's charge, so they aren't transition levels. The nearest atoms needn't all be bonded.", "host_band_edges_on_r²SCAN's_structure_with_the_mean_potentials_aligned": {"r²SCAN": {"valence_band_top_eV": 0.0, "conduction_band_bottom_eV": 1.45}, "HSE06": {"valence_band_top_eV": -0.2, "conduction_band_bottom_eV": 1.65}}, "host_static_permittivity_in_r²SCAN_principal_values": [11.8, 11.8, 11.8], "r²SCAN": {"moments_and_shares": "within VASP's atomic spheres", "nearest_atoms_of_the_replaced_atom_Å": {"As": [2.46, 2.46, 2.46, 2.46]}, "by_charge": {"-1": {"no_atom_moved_in_this_functional": true, "nearest_atoms_Å": {"As": [2.54, 2.54, 2.55, 2.55]}, "guest_off_its_site_Å": 0.01, "largest_move_of_a_host_atom_Å": 0.09, "the_cell's_moment_μB": 0, "highest_filled_orbital": {"eV": -0.02, "percent_on_the_guest": 1}, "lowest_empty_orbital": {"eV": 2.19, "percent_on_the_guest": 0}}}}, "HSE06": {"moments_and_shares": "Hirshfeld's and Voronoi's, in our DFT code", "nearest_atoms_of_the_replaced_atom_Å": {"As": [2.46, 2.46, 2.46, 2.46]}, "by_charge": {"-1": {"no_atom_moved_in_this_functional": true, "nearest_atoms_Å": {"As": [2.54, 2.54, 2.55, 2.55]}, "guest_off_its_site_Å": 0.01, "largest_move_of_a_host_atom_Å": 0.09, "the_cell's_moment_μB": 0, "highest_filled_orbital": {"eV": -0.06, "percent_on_the_guest": 2}, "lowest_empty_orbital": {"eV": 2.54, "percent_on_the_guest": 1}}}}, "DD-RSH-CAM": {"moments_and_shares": "Hirshfeld's and Voronoi's, in our DFT code", "nearest_atoms_of_the_replaced_atom_Å": {"As": [2.46, 2.46, 2.47, 2.47]}, "by_charge": {"-1": {"no_atom_moved_in_this_functional": true, "nearest_atoms_Å": {"As": [2.55, 2.55, 2.55, 2.55]}, "guest_off_its_site_Å": 0.01, "largest_move_of_a_host_atom_Å": 0.09, "the_cell's_moment_μB": 0, "highest_filled_orbital": {"eV": -0.05, "percent_on_the_guest": 2}, "lowest_empty_orbital": {"eV": 2.61, "percent_on_the_guest": 1}}}}}, "structure": {"host": {"relaxed_in": "r²SCAN", "relaxed_by": "our DFT code", "cell": {"a": 4.014, "c": 5.669}, "sites": [["Ga", "1a", 0, 0, 0], ["Al", "1c", 0.5, 0.5, 0.5], ["As", "2g", 0, 0.5, 0.2507]], "starting_structure": "an ordered model of a disordered alloy, made by putting other elements into a structure from the Materials Project or the Crystallography Open Database and relaxing it with the learned potential PET-OMat"}, "defect_in_r²SCAN": {"supercell_vectors_Å": [[-4.014, -8.028, -5.669], [4.014, -8.028, 5.669], [-8.028, 4.014, 5.669]], "the_16_nearest_atoms_from_the_guest_by_charge_Å": {"-1": [["As", 0.0, 2.07, 1.48], ["As", 0.0, -2.07, 1.48], ["As", -2.07, -0.01, -1.48], ["As", 2.07, 0.0, -1.48], ["Ga", -0.02, 4.0, 0.02], ["Ga", 0.0, -4.01, 0.03], ["Ga", 4.01, 0.01, -0.01], ["Ga", -4.02, -0.02, -0.04], ["Al", -2.0, 2.04, 2.84], ["Al", -2.04, 1.98, -2.85], ["Al", 1.99, -2.05, 2.85], ["Al", 2.03, 1.99, -2.85], ["Al", -2.0, -2.04, 2.85], ["Al", 2.04, -2.0, -2.85], ["Al", 1.99, 2.05, 2.85], ["Al", -2.05, -2.0, -2.85]]}}}, "notes": {"on all the methods": ["Charges from +1 to −1 were calculated, in a supercell of 48 atoms whose images lie 10.6 Å apart. There, at one mean-value k-point, away from Γ, VASP relaxed 13 defect structures with PBEsol, and then, with r²SCAN, the best at each charge that the defect held. A relaxation stops, often at its first step in the second functional, once it is predicted to gain under 4 meV more in the first or 8 meV in the second (16 after its first step), and that gain is counted. One that runs out of steps may have up to 50 meV left. The size correction (after Kumagai and Oba) uses a static permittivity of 11.8. Of the structures in PBEsol, 4 began from random distortions, at a charge of −1. Where PBEsol left other forms near the best there, the lowest few were relaxed in r²SCAN too. That stage found no clearly lower state that is counted.", "Only the nearest neighbours are listed, so longer bonds may be left out.", "Every value leaves out spin–orbit coupling, which in r²SCAN narrows the host's gap by 0.10 eV (7%).", "The host was relaxed with its symmetry kept. On a coarser k-mesh that both codes took, VASP's gap with the supercell's PAW files differs from our DFT code's in HSE06 by −0.003 eV (−0.2%), and in DD-RSH-CAM by −0.003 eV (−0.2%).", "DD-RSH-CAM's share of exact exchange comes from the electronic permittivity in r²SCAN, and wasn't made self-consistent. Fitted to the screening in the random-phase approximation on r²SCAN's bands, its inverse range is 1.20 Å⁻¹.", "The search can still miss a lower structure. In 91 settled defects of a random sample, twelve further random starting structures at each charge that they held lowered the least energy at some Fermi level by over 0.1 eV in 11, in r²SCAN's first supercell. The median of those falls was 0.4 eV (17% of the gap), and the largest 1.9 eV. Counting unstable charges too, 27 of 424 states fell by over 0.1 eV. This record's values include no such further random structures.", "To scale any error here, 0.1 eV is 5.4% of this crystal's gap in HSE06. The tests and other runs of ours that the methods' notes cite mostly used earlier builds of the programs."], "on r²SCAN": ["Aligned by the mean electrostatic potential, HSE06's valence-band top lies 0.20 eV below r²SCAN's, and its conduction-band bottom 0.19 eV above r²SCAN's, whose gap is 1.45 eV with the supercell's settings. Unless it is said below, a deep level stays put while those edges move, so its depth changes by that edge's shift.", "With r²SCAN, VASP also relaxed the states that are stable or nearly so in a larger supercell, of 96 atoms whose images lie 13.9 Å apart, and corrected them likewise. That changed their energies by 0.00 eV at −1. In that cell they and the perfect crystal were last relaxed with four k-points in place of one, which by itself changed their energies by up to 0.01 eV. The results include those changes, while the structures are the first cell's. Any other charge takes the change of the nearest one that was repeated. Counting from the valence-band top, the first cell alone gave (0/−1) shallow, about 0.038 eV from the valence-band top by a hydrogen-like model.", "The level (0/−1) is shallow: no deeper state of its hole was found by a search that began in PBEsol, and a hydrogen-like model with a calculated band mass of 0.39 free-electron masses binds it by roughly 0.038 eV.", "At a charge of −1, it has 4 As at 2.54 Å, where Ga had 4 As at 2.46 Å.", "These energies put the crystal 4 meV per atom above its competing phases of other formulas, which is within the functional's error, so it is taken as level with them, which narrows the chemical potentials' range or fixes them.", "With the Fermi level less than 0.62 eV below the conduction-band bottom its energy is below zero, so it would form until it had pushed the Fermi level back.", "The chemical potentials rest on energies at 0 K in r²SCAN, by our DFT code, of the elements, the host and any competing phases, each relaxed within its symmetry and searched for lower magnetic states in small cells. Those phases were picked from lists of known and predicted crystals by earlier calculations and learned potentials' estimates, so one may have been missed. Unmeasured cells that seem to be only the host with a little of the guest weren't counted."], "on HSE06": ["Our DFT code then relaxed the perfect cell and two of the defect's structures in HSE06, on the same lattice. The perfect cell's atoms hardly moved. The valence-band top and the gap of 1.85 eV are HSE06's by our DFT code for the crystal's own cell, whose atoms were relaxed likewise, but on a k-mesh and with its symmetry kept. That hardly changed the gap.", "At each structure's end our DFT code searched for a lower electronic state, with the net spin free. The atoms were held in that search, so it can miss a state that is lower only once they have moved. For the states that count it found none more than 0.03 eV lower.", "With r²SCAN, VASP also relaxed the states that are stable or nearly so in a larger supercell, of 96 atoms whose images lie 13.9 Å apart, and corrected them likewise. That changed their energies by 0.00 eV at −1. In that cell they and the perfect crystal were last relaxed with four k-points in place of one, which by itself changed their energies by up to 0.01 eV. HSE06 wasn't run in that cell, and its energies at those charges are given the same changes. Any other charge takes the change of the nearest one that was repeated.", "As the Fermi level rises through the gap, the defect's charge goes from 0 to −1. (0/−1) is shallow: no deeper state of its hole was found, and a hydrogen-like model with a calculated band mass of 0.39 free-electron masses binds it by roughly 0.038 eV. No positive state was found to be stable in the gap.", "Counting from the valence-band top, the study from r²SCAN's energies, in the same gap, has (0/−1) shallow, about 0.038 eV from the valence-band top by a hydrogen-like model.", "At a charge of −1, it has 4 As at 2.54 Å, where Ga had 4 As at 2.46 Å.", "In HSE06 some of the charge is in a band at a charge of 0, so that state is left out.", "The defect's own relaxation in HSE06 gained 0.00 eV at −1.", "These further numbers aren't settled. A state at a charge of 0 isn't counted, since some of the charge is in a band. If it is counted, then by HSE06's own states, at 0 and −1, (0/−1) lies 0.19 eV above the valence-band top. The energy of so spread a hole depends on the cell. At its one k-point, the perfect crystal's highest filled level lies 0.17 eV below the valence-band top, and the hole gains up to 0.12 eV by exchange with itself.", "A shallow level's depth isn't the hybrid's own, since the model takes the mass and permittivity that the study in r²SCAN used."], "on DD-RSH-CAM": ["Our DFT code then relaxed the perfect cell and two of the defect's structures in DD-RSH-CAM, on the same lattice. The perfect cell's atoms moved by up to 0.01 Å, which gained 0.01 eV, and the defect's structures were given the same moves beforehand. The valence-band top and the gap of 2.01 eV are DD-RSH-CAM's by our DFT code for the crystal's own cell, whose atoms were relaxed likewise, but on a k-mesh and with its symmetry kept. That narrowed the gap by 0.01 eV. DD-RSH-CAM's share of exact exchange falls from 100% at short range to 10% at long range, which is the inverse of the crystal's electronic permittivity, and is half way between at 0.4 Å.", "At each structure's end our DFT code searched for a lower electronic state, with the net spin free. The atoms were held in that search, so it can miss a state that is lower only once they have moved. For the states that count it found none more than 0.03 eV lower.", "With r²SCAN, VASP also relaxed the states that are stable or nearly so in a larger supercell, of 96 atoms whose images lie 13.9 Å apart, and corrected them likewise. That changed their energies by 0.00 eV at −1. In that cell they and the perfect crystal were last relaxed with four k-points in place of one, which by itself changed their energies by up to 0.01 eV. DD-RSH-CAM wasn't run in that cell, and its energies at those charges are given the same changes. Any other charge takes the change of the nearest one that was repeated.", "As the Fermi level rises through the gap, the defect's charge goes from 0 to −1. (0/−1) is shallow: no deeper state of its hole was found, and a hydrogen-like model with a calculated band mass of 0.39 free-electron masses binds it by roughly 0.038 eV. No positive state was found to be stable in the gap.", "Counting from the valence-band top, the study from r²SCAN's energies, in HSE06's gap of 1.8 eV, has (0/−1) shallow, about 0.038 eV from the valence-band top by a hydrogen-like model.", "At a charge of −1, it has 4 As at 2.55 Å, where Ga had 4 As at 2.46 Å.", "In DD-RSH-CAM some of the charge is in a band at a charge of 0, so that state is left out.", "The defect's own relaxation in DD-RSH-CAM gained 0.00 eV at −1.", "These further numbers aren't settled. A state at a charge of 0 isn't counted, since some of the charge is in a band. If it is counted, then by DD-RSH-CAM's own states, at 0 and −1, (0/−1) lies 0.27 eV above the valence-band top. The energy of so spread a hole depends on the cell. At its one k-point, the perfect crystal's highest filled level lies 0.16 eV below the valence-band top, and the hole gains up to 0.19 eV by exchange with itself.", "A shallow level's depth isn't the hybrid's own, since the model takes the mass and permittivity that the study in r²SCAN used."]}, "run_times": ["HSE06 single point, with a search for lower states, in our DFT code (48 atoms): 100 s on 8 vCPUs (AMD EPYC).", "HSE06 relaxation, with a search for lower states, in our DFT code, 3 runs (48 atoms): 65 to 423 s each on 8 vCPUs (AMD EPYC, Intel Xeon).", "HSE06 band edges of the host in our DFT code (4 atoms): 5 s on 16 vCPUs (AMD EPYC).", "HSE06 relaxation of the host's own cell in our DFT code (4 atoms): 9 s on 8 vCPUs (AMD EPYC).", "HSE06 band edges of the host in our DFT code (4 atoms): 15 s on 8 vCPUs (Intel Xeon).", "DD-RSH-CAM single point, with a search for lower states, in our DFT code (48 atoms): 183 s on 8 vCPUs (AMD EPYC).", "DD-RSH-CAM relaxation, with a search for lower states, in our DFT code, 3 runs (48 atoms): 120 to 313 s each on 8 vCPUs (AMD EPYC, Intel Xeon).", "DD-RSH-CAM band edges of the host in our DFT code (4 atoms): 6 s on 16 vCPUs (AMD EPYC).", "DD-RSH-CAM relaxation of the host's own cell in our DFT code (4 atoms): 11 s on 8 vCPUs (AMD EPYC).", "DD-RSH-CAM band edges of the host in our DFT code (4 atoms): 22 s on 8 vCPUs (Intel Xeon).", "HSE06 single point of a reference in our DFT code, 2 runs (2 to 4 atoms): 17 to 23 s each on 8 vCPUs (AMD EPYC).", "r²SCAN single point, with a search for lower states, in our DFT code, 2 runs (48 atoms): 27 to 85 s each on 8 vCPUs (AMD EPYC, Intel Xeon).", "r²SCAN single point of a reference in our DFT code, 2 runs (2 to 4 atoms): 4 s each on 8 vCPUs (AMD EPYC)."]}